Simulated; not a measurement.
{"formula": "Li7H5O", "space_group": "Cmcm", "property": "electric field gradients and quadrupole couplings", "method": {"name": "r²SCAN", "program": "dft", "known_error": "In our tests on 74 crystals, 83 quadrupole couplings of various elements lay typically 10% from the measured ones, and within 25% four times in five, though small ones can be far off."}, "notes": ["The gradients are for atoms at rest. Vzz is the tensor's principal value of largest size. A coupling is the size of eQVzz/h, for the isotope's tabulated quadrupole moment Q (Stone, IAEA, INDC(NDS)-0833, 2021). A site's number counts its element's sites in the structure's order.", "Our tests had no ²H. Where water or a CH₃, NH₃ or NH₄ group turns, a measured coupling is an average, and can be far smaller.", "The remaining notes are on the crystal's structure and ground state.", "The gap in r²SCAN is typically 20 to 30% too narrow, by our tests."], "structure": {"cell": {"a": 2.82, "b": 9.384, "c": 16.067}, "sites": [["Li", "4c", 0, 0.4302, 0.25], ["Li", "8f", 0, 0.0895, 0.6154], ["Li", "8f", 0, 0.2025, 0.1822], ["Li", "8f", 0, 0.3654, 0.5365], ["O", "4c", 0, 0.8002, 0.25], ["H", "4a", 0, 0, 0], ["H", "8f", 0, 0.2743, 0.074], ["H", "8f", 0, 0.4581, 0.6499]], "relaxed_in": "r²SCAN", "starting_structure": "a calculated one from the Alexandria database"}, "values": {"sites": {"Li1": {"Vzz_1e21_V_per_m2": 0.23, "asymmetry": 0.59, "Vzz_axis": "along c", "isotope": "7Li", "quadrupole_coupling_size_MHz": 0.219, "highest_NQR_line_MHz": 0.116}, "Li2": {"Vzz_1e21_V_per_m2": 0.035, "asymmetry": 0.16, "Vzz_axis": "towards a neighbouring H", "isotope": "7Li", "quadrupole_coupling_size_MHz": 0.034, "highest_NQR_line_MHz": 0.017}, "Li3": {"Vzz_1e21_V_per_m2": 0.28, "asymmetry": 0.27, "Vzz_axis": "at 28° to the line to its nearest atom, an H", "isotope": "7Li", "quadrupole_coupling_size_MHz": 0.271, "highest_NQR_line_MHz": 0.137}, "Li4": {"Vzz_1e21_V_per_m2": -0.007, "asymmetry": 0.7, "Vzz_axis": "at 46° to the line to its nearest atom, an H", "isotope": "7Li", "quadrupole_coupling_size_MHz": 0.0071, "highest_NQR_line_MHz": 0.0038}, "O": {"Vzz_1e21_V_per_m2": -3.72, "asymmetry": 0.7, "isotope": "17O", "quadrupole_coupling_size_MHz": 2.3, "highest_NQR_line_MHz": 0.639}, "H1": {"Vzz_1e21_V_per_m2": -0.047, "asymmetry": 0.16, "isotope": "2H", "quadrupole_coupling_size_MHz": 0.0033, "highest_NQR_line_MHz": 0.0026}, "H2": {"Vzz_1e21_V_per_m2": 0.101, "asymmetry": 0.11, "isotope": "2H", "quadrupole_coupling_size_MHz": 0.007, "highest_NQR_line_MHz": 0.0054}, "H3": {"Vzz_1e21_V_per_m2": 0.078, "asymmetry": 0.31, "isotope": "2H", "quadrupole_coupling_size_MHz": 0.0054, "highest_NQR_line_MHz": 0.0044}}}, "ground_state": {"method": "r²SCAN", "program": "dft", "energy_above_hull_meV_per_atom": 46, "magnetic_order": "none"}, "run_times": {"this_property": ["r²SCAN single point with electric field gradients (26 atoms, 216 k-points): 5 s on 16 vCPUs (Intel Xeon)."]}}